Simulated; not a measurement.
{"formula": "Bi4Si3O12", "space_group": "I-43d", "property": "Seebeck coefficient against doping and temperature", "of": {"carriers": "holes"}, "method": {"name": "Boltzmann equation at a constant relaxation time, on r²SCAN's bands with spin–orbit coupling", "program": "The DFT code and BoltzTraP2 26.3.1"}, "notes": ["BoltzTraP2 interpolated the bands from 21 k-points that symmetry leaves distinct, and misses further points near the edges by about 4 meV.", "Each mass is that of one parabolic band with as many holes and the same conductivity or Seebeck coefficient.", "While one sign of carrier conducts, the coefficient depends on how the relaxation time changes with energy, and not on its length. The second set of values has scattering in proportion to the density of states, which in doped crystals missed measurements by more, nearly always falling short, and sometimes had the wrong sign.", "The highest power factor is sought among the dopings of 10¹⁷ to 10²¹ per cm³ that give the coefficient the carriers' own sign, and leave the Fermi level within 0.5 eV of the gap.", "Doping only moves the Fermi level in the static crystal's bands, which is crude at 10²¹ per cm³. Phonon drag and polarons are left out, and whether the crystal can be so doped or so heated isn't calculated.", "The remaining notes are on the crystal's structure and ground state.", "With spin–orbit coupling a gap in r²SCAN is usually too narrow, so it needn't be nearer the real one than the gap without."], "caution": "Some of these results are doubtful; see the notes after them.", "values": {"net_doping_per_cm3": [1e+18, 1e+19, 1e+20, 1e+21], "seebeck_coefficient_microvolt_per_K": {"300 K": [615, 417, 226, 75], "600 K": [705, 506, 310, 127], "900 K": [748, 550, 352, 159]}, "seebeck_coefficient_with_scattering_by_density_of_states_microvolt_per_K": {"300 K": [554, 356, 167, 15], "600 K": [644, 446, 250, 72], "900 K": [700, 502, 305, 118]}, "conductivity_over_relaxation_time_1e18_per_ohm_m_s": {"300 K": [0.015, 0.15, 1.4, 11], "600 K": [0.01, 0.1, 1.0, 7.9], "900 K": [0.0073, 0.073, 0.71, 6.0]}, "fermi_level_below_the_valence_band_top_eV": {"300 K": [-0.12, -0.06, 0.0, 0.11], "600 K": [-0.31, -0.19, -0.07, 0.08], "900 K": [-0.53, -0.35, -0.17, 0.03]}, "conductivity_mass_in_electron_masses": {"300 K": [1.9, 1.9, 2.0, 2.6], "600 K": [2.7, 2.7, 2.8, 3.6], "900 K": [3.9, 3.9, 3.9, 4.7]}, "seebeck_mass_in_electron_masses": {"300 K": [2.6, 2.6, 2.6, 2.6], "600 K": [2.6, 2.6, 2.6, 2.4], "900 K": [2.4, 2.4, 2.4, 2.2]}, "highest_power_factor_over_relaxation_time_1e10_W_per_m_K2_s": {"300 K": 8.5, "600 K": 14, "900 K": 16}, "doping_at_that_power_factor_per_cm3": {"300 K": 3e+20, "600 K": 5e+20, "900 K": 7e+20}, "seebeck_coefficient_at_that_power_factor_microvolt_per_K": {"300 K": 151, "600 K": 179, "900 K": 190}, "gap_of_these_bands_eV": 3.96}, "structure": {"cell": {"a": 10.312}, "sites": [["Bi", "16c", 0.0839, 0.0839, 0.0839], ["Si", "12a", 0.375, 0, 0.25], ["O", "48e", 0.0379, 0.1178, 0.6904]], "relaxed_in": "r²SCAN", "starting_structure": "a measured one from the Crystallography Open Database"}, "ground_state": {"method": "r²SCAN", "program": "dft", "energy_above_hull_meV_per_atom": 0, "magnetic_order": "none"}, "notes_on_the_results": {"notes": ["The bands have a gap of 3.96 eV, against a gap of 4.57 eV without spin–orbit coupling.", "Within 0.3 eV of their top, the valence bands have maxima at H (one valley, shared by 2 bands) and at Γ (one valley, shared by 3 bands of one spin, 0.19 eV lower). Valleys with a barrier of under 15 meV between them count as one. Where the coupling parts the spins, a valley that is named for a point may lie beside it.", "The remaining notes are on the crystal's structure and ground state.", "The ground state's band edges weren't searched for again with spin–orbit coupling, so its gap with that may be too wide.", "Without spin–orbit coupling, a wide gap in r²SCAN of an oxide of Bi is typically within about 10% of the measured edge of absorption."], "on_the_method": {"known_error": "In our only tests with gaps over 1 eV in r²SCAN, on three oxides and TiCoSb, whose gaps reach 2.2 eV, it fell short of all 14 measured coefficients, typically by a third."}}, "run_times": {"this_property": ["r²SCAN+SOC single point with band energies, 3 runs (38 atoms, 3×3×3 k-mesh): from 14 s (bands at 2 k-points) to 90 s (bands at 33 k-points) on 16 vCPUs (AMD EPYC), summing to 2.2 min.", "BoltzTraP2, band interpolation and Boltzmann transport (38 atoms, 52 bands, 21 irreducible k-points): 8 s on 4 vCPUs (Intel Xeon).", "BoltzTraP2, band interpolation and search for valleys (38 atoms, 52 bands, 21 irreducible k-points): 2 s on 4 vCPUs (Intel Xeon).", "Together these used 36 vCPU-minutes."]}}